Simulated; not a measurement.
{"fragment": "H", "formula": "H", "covered_by": "Si*, 20 in the cell, or 12.6 a nm²", "face": "Ru(0001)", "about": "Part of a network of reactions for the thermal atomic layer deposition of Ru on itself. The slab was cut from the crystal at rev-vdW-DF2's lattice (a = 2.711, c = 4.276 Å), and is 6.4 Å thick, with its lowest 50% of atoms held. In rev-vdW-DF2's tests of this slab with Cl, CO and an adatom, a finer k-mesh than the energies' moved an energy of adsorption by up to 0.01 eV (0.5%), a wider cell (where the site was the same) by 0.01 eV (0.6%), and more held layers by 0.07 eV (3.3%), where the percentages are of those energies' mean size.", "method": "Plane-wave PAW DFT in our DFT code. rev-vdW-DF2 made the structures and vibrations, from starts that learned potentials proposed, and r²SCAN+rVV10, optB88-vdW and RPBE are single points on those structures. optB88-vdW is close kin to rev-vdW-DF2, so their agreement shows little. RPBE has no dispersion, so it binds large fragments too weakly, to the slab and to each other. A star marks what is adsorbed. Energies are electronic, with no zero-point energy unless they say so. PET-MAD ran with D3 dispersion. The slab is Ru100, with its lowest 50 atoms held, in a cell of 1.59 nm² by 22.5 Å, with a dipole correction. Its k-mesh is 2×2 shifted for structures and 3×3 shifted for energies, which are extrapolated from a Gaussian smearing of 0.2 eV. Each energy had a search for lower electronic states. rev-vdW-DF2's also tested for a magnet, and the other methods have spin only where it found one. In a bond or a structure the slab's atoms are marked (s) and the layer's (l), and z is from the slab's highest atom under the layer alone. Atoms count as bonded within 1.22 times the sum of their covalent radii plus 0.1 Å, and hollows of different stacking aren't told apart. Wavenumbers are with the slab held still, so by the reduced mass the stretch of a bond to one of its atoms is too low, by up to about half where that atom is much the lighter. The layer is held still too, so the stretch of a heavy atom's bond to one of its light atoms can be several times too low. The layer serves as the surface. Its atoms stay near their places in the lowest arrangement found in which all touch the slab, and none of the slab's moves by over about 1.8 Å. Each energy is taken against that layer alone. Whatever the equation names is added to the whole layer. Whether such a layer would form, or last at a process's temperature, isn't tested here.", "the_layer_alone_in_rev-vdW-DF2": {"copies_by_their_bonds": {"Si to 3 Ru": 17, "Si to 2 Ru": 3}, "contacts_of_bonding_length_between_copies": {"Si–Si": 27}}, "known_errors": ["Against 9 binding energies of H, O and small molecules on Ru, Rh and Ir, derived from measurements, the mean absolute error was 0.33 eV (29% of the mean size) in rev-vdW-DF2, 0.49 (43%) in r²SCAN+rVV10, 0.33 (29%) in optB88-vdW and 0.29 (25%) in RPBE. In rev-vdW-DF2, all of them were too strong. RPBE's error is mostly that of NH₃ and two alkanes, which it binds too weakly or not at all. In rev-vdW-DF2, 7 differences between them of over 0.2 eV (0.61 on average) were 25% off, and 100% had the right sign. So rev-vdW-DF2 missed our pass mark (0.2 eV and 25%, with differences under 50% off and 85% right in sign). Trends between faces are barely tested. No measured case had a halogen, a precursor or a large ligand, or was on Mo or a compound.", "That check is of clean faces. Among spectators only two values were checked, water's binding among O on Ru and CO's barrier to burning among O on Rh (with 0.44 of a layer, against the measured 0.5), and the mean absolute error was 0.18 eV (20% of the mean size) in rev-vdW-DF2, 0.33 (37%) in r²SCAN+rVV10, 0.18 (21%) in optB88-vdW and 0.27 (30%) in RPBE. These are too few for a pass.", "A lower arrangement may exist. A fragment that is no step's reactant has seldom had such a start.", "Of 161 random states and tops on covered faces, a search twice as long from another seed found one lower by over 0.1 eV for 29 (18%), by 1.12 eV at most, and only a higher one for 25. It found one for 1 of the 2 that had none.", "In 14 random cases with no spin in the narrower cells, VASP's r²SCAN+rVV10 gave the saddles' heights over their two ends within 0.008 eV of this program's on average (1.0% of their mean size), and 0.04 eV at worst."], "search": "The learned potential PET-MAD relaxed 32 starts. Another learned potential relaxed the lowest again, with more starts. DFT relaxed 4 of the proposed structures.", "reaction": "0.5 H2(g) → H*", "its_energy_eV": {"covered": {"rev-vdW-DF2": -0.58, "r²SCAN+rVV10": -0.73, "optB88-vdW": -0.56, "RPBE": -0.45, "range": "0.28 eV, 48% of their mean size (0.17 eV without RPBE)", "signs": "agree"}, "clean": {"rev-vdW-DF2": -0.62, "r²SCAN+rVV10": -0.73, "optB88-vdW": -0.56, "RPBE": -0.47}}, "rise_from_the_clean_face_eV": {"rev-vdW-DF2": 0.04, "r²SCAN+rVV10": 0.0, "optB88-vdW": 0.0, "RPBE": 0.03, "range": "0.04 eV, of values near zero (0.04 eV without RPBE)", "signs": "too near zero to tell"}, "in_rev-vdW-DF2": {"bonded": "H to 1 Si", "bonded_on_the_clean_face": "H to 3 Ru", "bonds_to_the_slab_Å": {"H1–Si(l)": [1.5]}, "bader_charge_e": -0.63, "work_function_eV": {"the_layer_alone": 4.98, "with_it": 4.95}, "wavenumbers_cm-1": "549 581 2077", "structure_Å": "H1 0.00 0.00 2.88; Si(l) -0.04 -0.03 1.38"}, "notes": ["Some of the clean face's values are from a cell of another width."], "notes_on_the_results": {"doubts": ["In rev-vdW-DF2 2 of 4 starts of H* didn't stay as they were. The lowest of those moved an atom of the surface by 1.8 Å, 0.24 eV above the given state."]}, "run_times": ["a search for a fragment's layers with the learned potential PET-MAD (137 atoms): 3,958 s on 16 vCPUs (AMD EPYC).", "anneals by molecular dynamics, and relaxations with a learned potential, and not DFT (120 atoms): 50 s on one shared H100.", "relaxations with a learned potential, and not DFT, 2 runs (120 to 121 atoms): 1 to 8 s each on one shared H100.", "rev-vdW-DF2 relaxation of a slab in our DFT code, 9 runs (120 to 121 atoms): 158 to 324 s each on 16 vCPUs (AMD EPYC, Intel Xeon).", "rev-vdW-DF2 single point on a slab in our DFT code, with a search for lower electronic states, 3 runs (120 to 121 atoms): 70 to 1,094 s each on 16 vCPUs (Intel Xeon).", "a search for a fragment's poses with the learned potential PET-MAD (121 atoms): 263 s on 16 vCPUs (Intel Xeon).", "r²SCAN+rVV10 single point on a slab in our DFT code, with a search for lower electronic states, 2 runs (120 to 121 atoms): 324 to 368 s each on 16 vCPUs (AMD EPYC).", "optB88-vdW single point on a slab in our DFT code, with a search for lower electronic states, 2 runs (120 to 121 atoms): 106 to 119 s each on 16 vCPUs (AMD EPYC).", "RPBE single point on a slab in our DFT code, with a search for lower electronic states, 2 runs (120 to 121 atoms): 157 to 161 s each on 16 vCPUs (Intel Xeon).", "rev-vdW-DF2 force constants of an adsorbate by finite differences in our DFT code (121 atoms): 218 s on 16 vCPUs (AMD EPYC)."]}